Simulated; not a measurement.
{"subject": "A step of wet etching: the Si–H bond of Si(SiH₃)F₂–H, attacked in water by H₂O₂ with HF, as an oxidant, with 3 further water molecules", "context": "The cluster is a free molecule that stands for one site of silicon, with no lattice to hold it. The etchant is met in mixtures of HF and H₂O₂. Clusters and etchants are crossed systematically, so this needn't be a workable etch, and one step's rate isn't a film's etch rate.", "cluster_smiles": "F[Si:1](F)([SiH3])[H:2]", "etchant_smiles": "[OH:3][OH:4].F", "numbered_atoms": "1 is the centre, 2 leaves it, and 3 or an atom like it attacks, and parts from 4. Protons on N, O, S and halogens are free to move, so the names are of the starting forms.", "total_charge": 0, "method": {"search": "A learned potential (OrbMol-v2), with a correction for the solvent that we fitted to DFT, searched at random for the complexes, intermediates and saddles, with protons passing directly or by way of the other molecules. It kept only paths on which the named etchant breaks the named bond, though a water may bind the centre too, and which leave the cluster's other bonds whole. So an attack by another of the molecules, on another bond or on a capping group may be faster. Most of that search ran on a quicker network that we taught to copy the potential, which then refined the lowest. All structures are closed shells, so no path by way of radicals, or of the solid's own electrons and holes, was searched.", "structures_and_vibrations": "B3LYP-D4 in PySCF, in a C-PCM continuum of water with SMD's radii (but at least 2 Å for metals), then converged the lowest candidates, followed each saddle downhill to both its ends by relaxations in short steps, and gave the vibrations, by differences of its forces. Its basis is def2-SVP on H to F, and def2-TZVP on heavier atoms without the main groups' f functions, with diffuse functions on N, chalcogens and halogens. Every structure, vibration and energy here is from DFT or beyond. ", "energies": "Final energies are single points by PySCF, in the def2-TZVPD basis with density fitting, in SMD's continuum of water at 25 °C, with SMD18's radii for Br and I and at least 2 Å for each metal. Elements past Kr have def2's scalar-relativistic core potentials, and there is no other relativity, no spin–orbit coupling and no counterpoise correction. The second continuum is C-PCM, with 1.2 times the van der Waals radii (1.32 Å for H, and at least 2.4 Å for metals) and no surface tensions. The values in a vacuum are on the same structures. There most ions with two or more negative charges don't bind their last electrons, which only the basis holds in. CCSD(T) is a composite estimate of its basis limit in a vacuum, with ωB97M-V's solvation energy added: Hartree–Fock in quadruple zeta, MP2's correlation extrapolated from triple and quadruple zeta (both by PySCF), and Psi4's DLPNO-CCSD(T) less its local MP2 in triple zeta, with its normal cut-offs, but for a tight one on pairs and looser ones on triples. The bases are jun-cc-pV(n+d)Z for H, B to F and Al to Cl, cc-pwCVnZ for the d block, and aug-cc-pwCVnZ less its highest diffuse shell for the heavier p block, with core potentials from Cu on. The d block's outer cores and the heavier p block's d shells are correlated, and other cores are frozen. On 14 small reactions of ours, the local approximation was 0.014 eV (0.6% of their mean size) from canonical CCSD(T) on average, and at most 0.04 eV (3%), and bound every complex a little too weakly.", "charges_and_bond_orders": "Charges, Wiberg's bond orders (both in intrinsic atomic orbitals) and frontier levels are ωB97M-V's in SMD. Atoms are numbered by their lines in that point's own structure, and angles are in degrees.", "free_energies": "A free energy adds to each method's energy the zero-point and thermal terms of a rigid rotor and harmonic oscillator, with Grimme's free-rotor entropy for soft modes, at 1 mol/L. Each state is the lowest arrangement that was found for it, with no symmetry number or entropy of conformers, so values are for one bond. Changes of conformer and of hydrogen bonds, the moves of protons away from an intermediate's centre or within the reactants' and products' complexes, and a metal's uptake of water are all taken to be fast.", "barriers_and_rates": "The barrier is the largest rise in free energy along the path, from the separate reactants, their complex, or any intermediate that is reached before that rise's top. B3LYP-D4, with estimated thermal terms, judges which minima off the path are so reached. But where such a minimum seemed deep enough to raise the barrier, and its way in lay within about 30 kJ/mol of that top, ωB97M-V at 25 °C settles it for all methods. Every method's barrier is along the path that is lowest by ωB97M-V, which needn't be its own lowest. Rates are Eyring's, with no tunnelling or recrossing. The continuum is that of pure water at 25 °C at every temperature, which is a rough stand-in for a hot or concentrated bath, and its own entropy is counted in the energy. Bringing molecules together costs a gas's entropy here, so a barrier from the separate reactants probably grows too fast with temperature, by roughly 15 kJ/mol in 100 K, and these rates give no reliable activation energy."}, "known_errors": "These calculations missed their check against measurements, in every method. On 31 measured rates of molecules in water, ωB97M-V's barriers are 13 kJ/mol (17%) off on average, which is over a hundredfold in rate. It orders 49 of 53 clearly different pairs of molecules' rates rightly, but its differences are about as far off as the measured ones are large. Against 19 etch rates of Si, Ge and their compounds, each taken as one site's barrier, it's 27 kJ/mol (30%) off, and orders only 16 of 21 clear pairs rightly, so it doesn't predict selectivities. Its 22 activation energies are 30 kJ/mol (51%) too low on average. No molecule tested an oxidation, fluoride's attack on Si, or any bond of Si or Ge but Si–O, and nothing tested HfO₂, ZrO₂, a low-k film or any III–V compound but AlN. For Si–Si and Si–H bonds, ωB97M-V's barriers are 4 kJ/mol (5%) off on average against five etch rates of silicon, in baths with no oxidant. In our oxidations by peroxides, ωB97M-V is on average 14 kJ/mol (about 12% of the barrier) above CCSD(T) at 100 highest saddles whose O–O is over 1.7 Å, by up to 49, but on average level with it at 292 shorter ones. So a barrier with a long O–O is probably too high, and its choice between two mechanisms with unlike O–O lengths is unreliable. The products' complex is the lowest oxidised form that was found, which may lie further steps beyond the last saddle. In our own tests, three new searches in place of the one, with an earlier and less thorough way of following them up, moved 102 barriers by 4 kJ/mol (6%) on average, 13 of them by over 10, and by at most 26. Converging and vibrating the structures again in a triple-zeta basis on every atom moved 21 smaller cases' barriers by 1.2 kJ/mol (1.4%) on average, and by at most 4. The forces leave out the grid's response. Adding it, on a finer grid, moved 34 structures' free energies by 0.3 kJ/mol on average (0.4% of a typical barrier), and by at most 3.", "separate_reactants": {"about": "The zero of every level is the cluster alone at 1 mol/L, and the etchant together with its waters at 1 mol/L, each in the continuum. That leaves out the coming together of HF and H₂O₂ from a dilute bath, whose free energy is +10 kJ/mol by ωB97M-V at 1 mol/L, from three waters round each.", "cluster": {"centre": "Si2", "centre's_charge": 1.35, "centre's_neighbours": [{"atoms": "Si2–H5", "group": "H, which leaves", "length_ang": 1.476, "bond_order": 0.89, "charge": -0.18}, {"atoms": "Si2–F1", "group": "F", "length_ang": 1.621, "bond_order": 0.63, "charge": -0.59, "hydrogen_bonds_accepted": 0, "angle_from_the_leaving_atom": 107}, {"atoms": "Si2–F3", "group": "F", "length_ang": 1.621, "bond_order": 0.63, "charge": -0.59, "hydrogen_bonds_accepted": 0, "angle_from_the_leaving_atom": 107}, {"atoms": "Si2–Si4", "group": "SiH₃", "length_ang": 2.346, "bond_order": 0.95, "charge": 0.35, "angle_from_the_leaving_atom": 119}], "highest_filled_eV": -10.514, "lowest_empty_eV": 1.002}, "etchant_with_its_waters": {"molecules": "H₂O₂ + HF + 3 H₂O", "highest_filled_eV": -10.851}}, "mechanism": "oxidation in several steps", "lowest_path_found": [{"point": "the reactants' complex", "molecules": "Si₂H₄F₂ + H₂O₂ + HF + 3 H₂O", "free_energy_at_25_C_kJ_per_mol": {"ωB97M-V": 20.6, "PBE0-D3(BJ)": 22.4, "r²SCAN-D4": 19.1, "LC-ωPBE-D3(BJ)": 21.7, "CCSD(T)": 26.2, "ωB97M-V in C-PCM": 24.1}, "energy_without_thermal_terms_by_ωB97M-V_kJ_per_mol": -24.0, "centre": "Si2", "centre's_charge": 1.31, "centre's_neighbours": [{"atoms": "Si2–H5", "group": "H, which leaves", "length_ang": 1.471, "bond_order": 0.89, "charge": -0.18}, {"atoms": "Si2–F1", "group": "F", "length_ang": 1.637, "bond_order": 0.59, "charge": -0.6, "hydrogen_bonds_accepted": 0, "angle_from_the_leaving_atom": 103}, {"atoms": "Si2–F3", "group": "F", "length_ang": 1.629, "bond_order": 0.61, "charge": -0.58, "hydrogen_bonds_accepted": 1, "angle_from_the_leaving_atom": 109}, {"atoms": "Si2–Si4", "group": "SiH₃", "length_ang": 2.344, "bond_order": 0.95, "charge": 0.35, "angle_from_the_leaving_atom": 122}]}, {"point": "saddle 1", "what": "Between the two ends of its descents, Si2–O6 forms and H15 moves from O6 to O9.", "unstable_mode_per_cm": "388i", "that_mode_mostly_changes": ["O6–H15", "O9–H15"], "free_energy_at_25_C_kJ_per_mol": {"ωB97M-V": 34.9, "PBE0-D3(BJ)": 33.4, "r²SCAN-D4": 23.1, "LC-ωPBE-D3(BJ)": 34.5, "CCSD(T)": 45.0, "ωB97M-V in C-PCM": 42.5}, "energy_without_thermal_terms_by_ωB97M-V_kJ_per_mol": -14.0, "note": "By ωB97M-V, with the thermal terms, it lies under a neighbouring minimum, and so is no barrier from that side.", "centre": "Si2", "centre's_charge": 1.31, "centre's_neighbours": [{"atoms": "Si2–H5", "group": "H, which leaves", "length_ang": 1.483, "bond_order": 0.85, "charge": -0.21}, {"atoms": "Si2–F1", "group": "F", "length_ang": 1.702, "bond_order": 0.5, "charge": -0.65, "hydrogen_bonds_accepted": 0, "angle_from_the_leaving_atom": 94}, {"atoms": "Si2–F3", "group": "F", "length_ang": 1.651, "bond_order": 0.58, "charge": -0.61, "hydrogen_bonds_accepted": 0, "angle_from_the_leaving_atom": 116}, {"atoms": "Si2–Si4", "group": "SiH₃", "length_ang": 2.354, "bond_order": 0.92, "charge": 0.31, "angle_from_the_leaving_atom": 128}, {"atoms": "Si2–O6", "group": "O(O)", "length_ang": 1.934, "bond_order": 0.4, "charge": -0.45, "hydrogen_bonds_accepted": 1, "angle_from_the_leaving_atom": 81}], "other_changing_bonds": [{"atoms": "O6–H15", "length_ang": 1.253, "bond_order": 0.38}, {"atoms": "O9–H15", "length_ang": 1.172, "bond_order": 0.45}]}, {"point": "intermediate 1", "what": "an adduct", "molecules": "Si₂H₅O₂F₂⁻ + HF + H₃O⁺ + 2 H₂O", "free_energy_at_25_C_kJ_per_mol": {"ωB97M-V": 37.5, "PBE0-D3(BJ)": 32.7, "r²SCAN-D4": 23.7, "LC-ωPBE-D3(BJ)": 36.0, "CCSD(T)": 49.2, "ωB97M-V in C-PCM": 47.1}, "energy_without_thermal_terms_by_ωB97M-V_kJ_per_mol": -13.7, "centre": "Si2", "centre's_charge": 1.32, "centre's_neighbours": [{"atoms": "Si2–H5", "group": "H, which leaves", "length_ang": 1.487, "bond_order": 0.84, "charge": -0.21}, {"atoms": "Si2–F1", "group": "F", "length_ang": 1.719, "bond_order": 0.48, "charge": -0.66, "hydrogen_bonds_accepted": 0, "angle_from_the_leaving_atom": 92}, {"atoms": "Si2–F3", "group": "F", "length_ang": 1.672, "bond_order": 0.55, "charge": -0.59, "hydrogen_bonds_accepted": 1, "angle_from_the_leaving_atom": 117}, {"atoms": "Si2–Si4", "group": "SiH₃", "length_ang": 2.357, "bond_order": 0.91, "charge": 0.29, "angle_from_the_leaving_atom": 129}, {"atoms": "Si2–O6", "group": "O(O)", "length_ang": 1.84, "bond_order": 0.48, "charge": -0.51, "hydrogen_bonds_accepted": 1, "angle_from_the_leaving_atom": 82}]}, {"point": "saddle 2", "what": "Between the two ends of its descents, H5–O6 forms, Si2–H5 breaks, O6–O7 breaks and H21 moves from O10 to O7.", "unstable_mode_per_cm": "511i", "that_mode_mostly_changes": ["H5–O6", "O6–O7"], "free_energy_at_25_C_kJ_per_mol": {"ωB97M-V": 84.9, "PBE0-D3(BJ)": 70.2, "r²SCAN-D4": 39.3, "LC-ωPBE-D3(BJ)": 95.9, "CCSD(T)": 87.3, "ωB97M-V in C-PCM": 92.0}, "energy_without_thermal_terms_by_ωB97M-V_kJ_per_mol": 39.8, "centre": "Si2", "centre's_charge": 1.37, "centre's_neighbours": [{"atoms": "Si2–H5", "group": "H, which leaves", "length_ang": 1.558, "bond_order": 0.62, "charge": -0.21}, {"atoms": "Si2–F1", "group": "F", "length_ang": 1.678, "bond_order": 0.52, "charge": -0.62, "hydrogen_bonds_accepted": 0, "angle_from_the_leaving_atom": 160}, {"atoms": "Si2–F3", "group": "F", "length_ang": 1.653, "bond_order": 0.57, "charge": -0.61, "hydrogen_bonds_accepted": 0, "angle_from_the_leaving_atom": 92}, {"atoms": "Si2–Si4", "group": "SiH₃", "length_ang": 2.35, "bond_order": 0.91, "charge": 0.3, "angle_from_the_leaving_atom": 98}, {"atoms": "Si2–O6", "group": "O(O)", "length_ang": 1.742, "bond_order": 0.62, "charge": -0.5, "hydrogen_bonds_accepted": 1, "angle_from_the_leaving_atom": 68}], "other_changing_bonds": [{"atoms": "H5–O6", "length_ang": 1.841, "bond_order": 0.15}, {"atoms": "O6–O7", "length_ang": 1.607, "bond_order": 0.78}, {"atoms": "O7–H21", "length_ang": 1.056, "bond_order": 0.6}, {"atoms": "O10–H21", "length_ang": 1.453, "bond_order": 0.23}]}, {"point": "the products' complex", "molecules": "Si₂H₄OF₃⁻ + H₃O⁺ + 3 H₂O", "free_energy_at_25_C_kJ_per_mol": {"ωB97M-V": -454.7, "PBE0-D3(BJ)": -446.9, "r²SCAN-D4": -458.1, "LC-ωPBE-D3(BJ)": -453.8, "CCSD(T)": -457.4, "ωB97M-V in C-PCM": -444.2}, "energy_without_thermal_terms_by_ωB97M-V_kJ_per_mol": -519.5, "centre": "Si2", "centre's_charge": 1.61, "centre's_neighbours": [{"atoms": "Si2–H5", "group": "H(O), which leaves", "length_ang": 2.267, "bond_order": 0, "charge": 0.42}, {"atoms": "Si2–F1", "group": "F", "length_ang": 1.73, "bond_order": 0.47, "charge": -0.62, "hydrogen_bonds_accepted": 1}, {"atoms": "Si2–F3", "group": "F", "length_ang": 1.756, "bond_order": 0.45, "charge": -0.63, "hydrogen_bonds_accepted": 1}, {"atoms": "Si2–Si4", "group": "SiH₃", "length_ang": 2.344, "bond_order": 0.9, "charge": 0.3}, {"atoms": "Si2–O7", "group": "OH", "length_ang": 1.691, "bond_order": 0.67, "charge": -0.86, "hydrogen_bonds_accepted": 1}, {"atoms": "Si2–F8", "group": "F", "length_ang": 1.646, "bond_order": 0.59, "charge": -0.6, "hydrogen_bonds_accepted": 0}]}], "barrier": {"at_25_C_kJ_per_mol": {"ωB97M-V": 84.9, "PBE0-D3(BJ)": 70.2, "r²SCAN-D4": 39.3, "LC-ωPBE-D3(BJ)": 95.9, "CCSD(T)": 87.3, "ωB97M-V in C-PCM": 92.0}, "range_over_the_methods_kJ_per_mol": 56.6, "that_range_as_percent_of_ωB97M-V's_barrier": 67, "by_ωB97M-V_it_runs": "from the separate reactants to saddle 2", "its_parts_by_ωB97M-V_kJ_per_mol": {"energy_in_a_vacuum": 38.7, "the_continuum": 1.1, "zero_point_energy": -4.2, "thermal_enthalpy": 1.2, "minus_T_times_entropy": 48.0}, "the_same_rise_by_the_structures'_B3LYP-D4_kJ_per_mol": 75.2}, "rates": [{"celsius": 25, "barrier_by_ωB97M-V_kJ_per_mol": 84.9, "log10_of_the_rate_per_second_with_1_mol_per_L_of_etchant_with_its_parts_together": {"ωB97M-V": -2.1, "PBE0-D3(BJ)": 0.5, "r²SCAN-D4": 5.9, "LC-ωPBE-D3(BJ)": -4.0, "CCSD(T)": -2.5, "ωB97M-V in C-PCM": -3.3}}, {"celsius": 80, "barrier_by_ωB97M-V_kJ_per_mol": 94.6, "log10_of_the_rate_per_second_with_1_mol_per_L_of_etchant_with_its_parts_together": {"ωB97M-V": -1.1, "PBE0-D3(BJ)": 1.0, "r²SCAN-D4": 5.6, "LC-ωPBE-D3(BJ)": -2.8, "CCSD(T)": -1.5, "ωB97M-V in C-PCM": -2.2}}], "other_minima": [{"point": "intermediate 2", "what": "an adduct", "molecules": "Si₂H₄F₃⁻ + H₂O₂ + H₃O⁺ + 2 H₂O", "free_energy_at_25_C_kJ_per_mol": {"ωB97M-V": 10.4, "PBE0-D3(BJ)": 10.9, "r²SCAN-D4": 6.5, "LC-ωPBE-D3(BJ)": 9.5, "CCSD(T)": 24.1, "ωB97M-V in C-PCM": 27.3}, "energy_without_thermal_terms_by_ωB97M-V_kJ_per_mol": -46.8, "centre": "Si2", "centre's_charge": 1.34, "centre's_neighbours": [{"atoms": "Si2–H5", "group": "H, which leaves", "length_ang": 1.478, "bond_order": 0.87, "charge": -0.2}, {"atoms": "Si2–F1", "group": "F", "length_ang": 1.668, "bond_order": 0.56, "charge": -0.58, "hydrogen_bonds_accepted": 1, "angle_from_the_leaving_atom": 114}, {"atoms": "Si2–F3", "group": "F", "length_ang": 1.769, "bond_order": 0.43, "charge": -0.63, "hydrogen_bonds_accepted": 1, "angle_from_the_leaving_atom": 90}, {"atoms": "Si2–Si4", "group": "SiH₃", "length_ang": 2.355, "bond_order": 0.92, "charge": 0.29, "angle_from_the_leaving_atom": 126}, {"atoms": "Si2–F8", "group": "F", "length_ang": 1.76, "bond_order": 0.44, "charge": -0.63, "hydrogen_bonds_accepted": 1, "angle_from_the_leaving_atom": 91}]}], "net_reaction": {"about": "That bond's reaction with the neutral reagent, between separate molecules in the continuum with no explicit water, each at 1 mol/L but for water, which is pure. The path's own products may differ from these, as by taking up water. Against eight measured equilibria, ωB97M-V's net reactions are 28 kJ/mol (109%) too favourable for the four in which HF replaces a borate's OH, and 6 (47%) off on average for the rest.", "smiles": "F[SiH](F)[SiH3] + OO >> O + O[Si](F)(F)[SiH3]", "free_energy_at_25_C_kJ_per_mol": {"ωB97M-V": -455.0, "PBE0-D3(BJ)": -448.0, "r²SCAN-D4": -452.1, "LC-ωPBE-D3(BJ)": -455.2, "CCSD(T)": -466.6, "ωB97M-V in C-PCM": -452.8}, "energy_without_thermal_terms_by_ωB97M-V_kJ_per_mol": -470.7}, "other_saddles_or_held_points": {"about": "These are the structures' own B3LYP-D4 energies, with no thermal terms, above the reactants' complex. None is on the paths above.", "list": [{"between": ["the reactants' complex", "intermediate 2"], "is_a_saddle": true, "energy_kJ_per_mol": 7.1, "changing_bonds_ang": ["Si–F 2.33", "F–H 1.11", "O–H 1.25"]}]}, "starts_in_the_search": 8001, "series": ["Si–H, with F or SiH₃ on the centre, in which what changes is the number of SiH₃ groups on the centre", "Si(SiH₃)–H, with H or F on the centre, in which what changes is the number of F groups on the centre", "Si(SiH₃)F₂–H with each etchant"], "structures_ang": {"the separate cluster": ["F 0.744 1.172 1.769", "Si -0.167 1.025 0.436", "F 0.447 2.118 -0.592", "Si 0.087 -1.126 -0.465", "H -1.520 1.492 0.795", "H -0.664 -1.192 -1.743", "H 1.530 -1.375 -0.700", "H -0.457 -2.113 0.500"], "the reactants' complex": ["F 1.627 -2.018 2.439", "Si 1.277 -1.421 0.955", "F 0.112 -0.347 1.330", "Si 0.463 -3.226 -0.301", "H 2.500 -0.693 0.585", "O 1.702 0.623 -1.841", "O 0.873 -0.484 -1.447", "F -1.512 0.440 -2.067", "O 1.062 2.474 0.069", "O -1.603 2.114 -0.405", "O -2.453 0.871 1.825", "H 0.117 -4.349 0.607", "H -0.746 -2.813 -1.054", "H 1.521 -3.668 -1.242", "H -0.657 2.317 -0.189", "H 1.419 3.362 -0.092", "H -0.041 -0.198 -1.721", "H 1.342 2.244 0.970", "H 1.533 1.296 -1.129", "H -1.729 0.226 1.896", "H -1.978 1.696 0.420", "H -1.576 1.219 -1.304", "H -3.253 0.336 1.697"], "saddle 1": ["F -3.945 0.950 -0.070", "Si -2.267 0.707 0.072", "F -2.361 -0.810 -0.571", "Si -1.695 2.414 -1.445", "H -2.282 0.777 1.553", "O -0.392 0.383 0.420", "O 0.406 0.190 -0.771", "F 2.854 -0.716 2.201", "O 0.353 -1.485 1.763", "O 0.403 -2.567 -0.712", "O 2.904 0.620 0.208", "H -0.395 3.064 -1.137", "H -2.740 3.475 -1.450", "H -1.621 1.870 -2.830", "H -0.035 -0.539 1.191", "H 2.007 0.523 -0.208", "H 1.186 -3.018 -1.067", "H 0.426 -2.135 1.016", "H 1.284 -1.283 2.039", "H -0.356 -3.079 -1.034", "H 0.353 -0.790 -0.928", "H 2.904 -0.115 1.356", "H 3.009 1.566 0.402"], "intermediate 1": ["F -3.271 1.576 -0.240", "Si -1.990 0.433 -0.158", "F -0.875 1.679 -0.130", "Si -2.447 -0.390 -2.319", "H -2.462 -0.068 1.160", "O -0.658 -0.796 0.158", "O 0.327 -0.861 -0.905", "F 2.711 -0.861 2.319", "O 0.437 -1.459 2.437", "O 1.686 2.559 0.316", "O 2.530 0.190 0.011", "H -3.907 -0.333 -2.610", "H -2.010 -1.797 -2.532", "H -1.773 0.448 -3.352", "H 0.010 -1.206 1.556", "H 1.710 -0.274 -0.365", "H 1.973 3.176 -0.376", "H 0.327 -2.419 2.533", "H 1.651 -1.169 2.398", "H 0.733 2.404 0.152", "H 0.357 -1.813 -1.115", "H 2.685 -0.204 0.929", "H 2.256 1.185 0.134"], "saddle 2": ["F 0.038 -0.129 -1.588", "Si 0.004 -1.312 -0.399", "F -1.426 -1.923 -0.962", "Si 1.911 -2.517 -1.057", "H -0.201 -1.973 0.997", "O 0.099 -0.159 0.903", "O 0.456 1.385 0.641", "F -3.460 1.707 0.944", "O -2.143 0.345 2.443", "O -1.426 2.267 -0.764", "O 2.705 1.332 -0.565", "H 1.722 -3.968 -0.782", "H 3.075 -2.055 -0.249", "H 2.257 -2.355 -2.495", "H -1.323 0.095 1.954", "H 1.351 1.358 0.125", "H -1.501 1.690 -1.542", "H -2.583 -0.491 2.665", "H -2.931 1.113 1.586", "H -2.243 2.107 -0.238", "H -0.317 1.749 0.018", "H 2.629 1.036 -1.487", "H 3.309 0.697 -0.146"], "the products' complex": ["F 1.724 0.414 1.184", "Si 0.423 1.197 0.355", "F -0.933 1.924 -0.490", "Si 1.129 3.348 0.965", "H 0.385 0.670 -1.848", "O -2.691 0.055 -1.512", "O 0.893 0.407 -1.064", "F -0.647 0.349 1.274", "O 1.866 -2.305 1.384", "O -1.758 -2.406 -0.863", "O 0.766 -2.199 -0.937", "H 1.394 4.152 -0.260", "H 0.053 4.043 1.725", "H 2.361 3.365 1.797", "H -0.268 -2.331 -0.879", "H -2.138 0.771 -1.135", "H -3.586 0.226 -1.181", "H -2.076 -2.627 0.027", "H -2.123 -1.501 -1.059", "H 1.311 -2.646 2.103", "H 1.861 -1.328 1.491", "H 0.887 -1.201 -1.066", "H 1.165 -2.377 -0.010"], "intermediate 2": ["F -1.099 0.840 -1.482", "Si -1.185 -0.824 -1.420", "F -2.509 -0.667 -0.259", "Si 0.038 -2.021 0.198", "H -2.107 -1.416 -2.412", "O -1.541 0.802 2.684", "O -2.821 0.383 2.185", "F 0.141 -0.893 -2.575", "O 2.467 0.296 -1.906", "O -0.046 2.061 0.742", "O 2.266 1.213 0.441", "H -0.549 -3.386 0.323", "H -0.052 -1.385 1.540", "H 1.479 -2.184 -0.135", "H 1.262 1.554 0.610", "H -2.623 0.044 1.276", "H -1.144 -0.024 3.022", "H -0.502 1.799 -0.083", "H -0.546 1.602 1.460", "H 1.629 -0.125 -2.209", "H 2.644 1.011 -2.537", "H 2.461 0.495 1.069", "H 2.338 0.824 -0.527"]}, "run_times": ["search by a learned potential (OrbMol-v2) plus a model of solvation, 2 runs (15 to 23 atoms): 381 to 1,128 s each on 16 vCPUs (AMD EPYC).", "convergence of saddles, with the descents to their ends, by B3LYP-D4 in C-PCM water, in PySCF, 6 runs (23 atoms): 404 to 827 s each on 8 vCPUs (AMD EPYC).", "relaxation of the lowest candidates by B3LYP-D4 in C-PCM water, in PySCF, 5 runs (23 atoms): 329 to 486 s each on 8 vCPUs (AMD EPYC, Intel Xeon).", "vibrations by B3LYP-D4 in C-PCM water, in PySCF, 7 runs (23 atoms): 492 to 938 s each on 16 vCPUs (AMD EPYC, Intel Xeon).", "def2-TZVPD single points in PySCF, in four functionals in SMD water, and in ωB97M-V also in C-PCM and a vacuum, 14 runs (3 to 23 atoms): 18 to 859 s each on 4 vCPUs (AMD EPYC, Intel Xeon).", "search by a learned potential (OrbMol-v2) plus a model of solvation, 4 runs (3 to 9 atoms): 10 to 184 s each on 4 vCPUs (AMD EPYC).", "relaxation of the lowest candidates by B3LYP-D4 in C-PCM water, in PySCF, 5 runs (3 to 15 atoms): 17 to 128 s each on 4 vCPUs (AMD EPYC).", "vibrations by B3LYP-D4 in C-PCM water, in PySCF, 5 runs (3 to 15 atoms): 7 to 336 s each on 4 vCPUs (AMD EPYC)."]}